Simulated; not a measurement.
{"formula": "Fe4Pt5Al", "space_group": "P4/mmm", "property": "orbital make-up of the electronic states", "method": {"name": "r²SCAN, with Löwdin's projections of the states", "program": "our DFT code", "known_error": "In our tests on 61 crystals, our DFT code and VASP agreed within 0.05 eV on a centre and 1 point on a share nine times in ten, but another choice of orbitals often changes a share by 10 to 60% of itself, and typically moves a centre by 0.1 eV, or by 0.3 for an early metal's d and 0.7 for a metal's p."}, "notes": ["Our DFT code projects the states on free atoms' orbitals, made orthogonal by Löwdin's method, and our own script averages over energy, so counts and shares are approximate.", "A shell's centre is the mean energy of the middle 80% of its filled states, over all its element's atoms, and its marks are the means around their 10% and 90% points. Its count includes its share of the bonds, so a formally empty shell has one too.", "Energies are from the Fermi level, and states are counted down to −12 eV, or −17 for Al 3p. A shell may have gaps between its marks, so its centre is a mean and needn't be a level. Weight in a distant band can pull a mark far out, and the centre too.", "Densities of states are of both spins, and are converged to about 5%, except beside narrow peaks and in dips. Those at the Fermi level are averaged over about 0.1 eV, so beside a steep edge they take in its tail.", "The rest of the states lies in shells that aren't named, such as most elements' outer s, or in no orbital, as between the atoms. Most metals' empty p shells aren't projected on, so their neighbours' counts and shares take in part of that weight.", "These states are calculated without spin–orbit coupling, which would split Pt 5d.", "The remaining notes are on the crystal's structure and ground state.", "r²SCAN puts the magnetic metals Cr, Fe and Co too low in energy beside many of their compounds, so one that has been made can seem unstable, most of all where that element is among its competing phases.", "r²SCAN can give a metal moments that are too large, or that the real one lacks, and can choose the wrong order."], "caution": "The crystal's structure or ground state is in some doubt; see the notes after the results.", "structure": {"cell": {"a": 2.764, "c": 18.318}, "sites": [["Fe", "2g", 0, 0, 0.1004], ["Fe", "2g", 0, 0, 0.3007], ["Pt", "1c", 0.5, 0.5, 0], ["Pt", "2h", 0.5, 0.5, 0.201], ["Pt", "2h", 0.5, 0.5, 0.4056], ["Al", "1b", 0, 0, 0.5]], "relaxed_in": "r²SCAN", "starting_structure": "a calculated one from the Alexandria database"}, "values": {"filled_shells": {"Fe 3d": {"electrons_per_atom": 6.5, "centre_eV": -3.36, "lower_mark_eV": -5.6, "upper_mark_eV": -0.8}, "Pt 5d": {"electrons_per_atom": 9.0, "centre_eV": -4.03, "lower_mark_eV": -6.3, "upper_mark_eV": -1.7}, "Al 3p": {"electrons_per_atom": 2.3, "centre_eV": -5.49, "lower_mark_eV": -9.4, "upper_mark_eV": -1.3}}, "states_at_the_fermi_level_per_eV_per_atom": 0.5, "mean_states_per_eV_per_atom_in_ranges_from_the_fermi_level": {"−1.5 to 0 eV": 0.67, "−0.3 to 0 eV": 0.57, "0 to 0.3 eV": 0.45, "0 to 1.5 eV": 0.77}, "shares_at_the_fermi_level_percent": {"Fe 3d": 61, "Pt 5d": 19, "Al 3p": 3, "the rest": 17}, "states_at_the_fermi_level_per_eV_per_atom_of_its_element": {"Fe 3d": 0.75, "Pt 5d": 0.19, "Al 3p": 0.16}}, "ground_state": {"method": "r²SCAN", "program": "our DFT code", "energy_above_hull_meV_per_atom": 11, "magnetic_order": "ferromagnetic", "kind_of_order_is_decided_in_this_method": false}, "notes_on_the_results": {"notes": ["Within 1.5 eV of the Fermi level the density of states, per eV and atom and averaged over about 0.1 eV, is highest (1.14) at +1.15 eV. Within 1.5 eV of the Fermi level it is lowest (0.45) at +0.15 eV.", "The remaining notes are on the crystal's structure and ground state.", "The magnetic order is undecided, since the lowest states are too close to rank with confidence."]}, "run_times": {"this_property": ["Our DFT code, r²SCAN single point with density of states (10 atoms, 507 k-points, 2,304-point k-mesh for the density of states, spin-polarised): 49 s on 16 vCPUs (AMD EPYC)."]}}